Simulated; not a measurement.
{"formula": "SnCl2", "space_group": "Pnma", "property": "the band gap in the modified Becke–Johnson potential, a semilocal stand-in for a hybrid", "method": {"name": "the mBJ potential, starting from the crystal as relaxed in r²SCAN+rVV10", "program": "VASP 6.6.1", "run_in": "mBJ", "in_general": "Tran and Blaha's potential (2009) is made for gaps. It is self-consistent on the ground state's structure and magnetic order, without spin–orbit coupling. In our tests against measured gaps, it erred by 0.2 eV without bias for 29 common s–p semiconductors, where r²SCAN was 0.55 too low. mBJ averaged 0.7 too low for wide-gap insulators, 0.4 for empty d shells and 1.3 for copper(I). Open d shells can be far off. VASP gives the potential and its levels, and our own scripts find the band edges.", "caveats": ["The authors of mBJ fitted its two parameters to the measured band gaps of 23 solids, and this crystal may have been among them."]}, "structure": {"cell": {"a": 7.828, "b": 4.315, "c": 9.305}, "sites": [["Sn", "4c", 0.2306, 0.25, 0.0708], ["Cl", "4c", 0.0226, 0.25, 0.848], ["Cl", "4c", 0.143, 0.25, 0.4222]], "relaxed_in": "r²SCAN+rVV10", "starting_structure": "a measured one from the Crystallography Open Database"}, "values": {"band_gap_in_mBJ_in_eV": 3.9, "excess_of_the_least_direct_gap_over_the_band_gap_in_mBJ_in_eV": 0.2}, "notes_on_the_results": {"notes": ["Band gap in mBJ, by VASP, on the structure that r²SCAN+rVV10 gave: 3.90 eV, indirect, from a point near k = (0, 0.33, 0) to the zone-boundary point k = (0.5, 0, 0.5). The least direct gap is 4.10 eV, at a point near k = (0.38, 0, 0.22). Here k is in the reciprocal axes of the conventional cell.", "The potential's strength c, which follows from the cell's mean of |∇ρ|/ρ, is 1.30. Becke and Johnson's own potential has c = 1.", "Band gap in r²SCAN+rVV10 itself, by our DFT code in the ground state: 3.37 eV, indirect, from a point near k = (0, 0.33, 0) to the zone-boundary point k = (0.5, 0, 0.5)."]}, "run_times": {"this_calculation": ["VASP, mBJ ground state and band-edge search (12 atoms, 36 k-points): 2.7 min on 16 vCPUs (AMD EPYC)."]}}